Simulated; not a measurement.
{"formula": "Mg2InGa2", "space_group": "P4/mbm", "property": "surface energy and work function", "of": {"face": "(2 1 0)", "terminations": ["In, with Ga at 0.41 Å beneath it as cut", "Ga, with Ga at 0.13 Å and Mg at 0.72 Å beneath it as cut"]}, "method": {"name": "r²SCAN on a slab", "program": "dft", "known_error": "In our r²SCAN tests, work functions were 0.2 eV too low on average and up to 0.7 (37 faces of 16 crystals), and five elements' mean surface energies within 21% of measurement; compounds' are untested."}, "notes": ["The surface stress is rough: in our test on one face of a metal, it went from 0.8 to 1.9 N/m with the mesh and the thickness.", "The cut breaks 14.1 Mg–Ga (2.78 to 2.90 Å), 14.1 Mg–In (3.32 Å), 10.6 In–Ga (3.19 Å) and 1.8 Ga–Ga (2.62 Å) bonds per nm², for the two new faces together.", "The slab's two sides differ, so its energy and stress are their means, and any pair of numbers is in the order of the terminations.", "The slab is bare and stoichiometric. A learned potential (PET-OMat) chose its cut and starting positions, from which r²SCAN relaxed it, with its middle held. A reconstruction may have been missed, and no other thickness was tried."], "caution": "Some of these results are doubtful; see the notes after them.", "values": {"mean_surface_energy_J_per_m2": 0.61, "work_function_eV": [3.96, 3.9], "mean_tensile_surface_stress_averaged_over_directions_N_per_m": 0.9, "outer_atoms_move_out_from_slab_middle_A": [{"In": -0.35}, {"Ga": -0.64}]}, "structure": {"cell": {"a": 7.964, "c": 3.18}, "sites": [["Mg", "4g", 0.1817, 0.6817, 0], ["In", "2b", 0, 0, 0.5], ["Ga", "4h", 0.3838, 0.8838, 0.5]], "relaxed_in": "r²SCAN", "starting_structure": "a calculated one from the Alexandria database", "slab": {"atoms": 30, "thickness_A": 10.7, "surface_cell": {"a": 3.18, "b": 17.81, "gamma": 90.0}}}, "ground_state": {"method": "r²SCAN", "program": "dft", "energy_above_hull_meV_per_atom": 66, "magnetic_order": "none"}, "notes_on_the_results": {"notes": ["The final run, on a finer mesh than the relaxation's, leaves forces of up to 0.08 eV/Å, so the moves are rough.", "Another cut of this face gives 0.61 J/m²."]}, "run_times": {"this_property": ["The learned potential PET-OMat, first guess at the structure, which DFT may not use (10 atoms): 8 s on 4 vCPUs (AMD EPYC).", "The learned potential PET-OMat, screening and relaxations of candidate slabs, 3 runs (at most 112 atoms): from 46 s (1 face) to 4.9 min (9 faces) on 16 vCPUs, summing to 7.4 min.", "r²SCAN relaxation in a fixed cell, 6 runs (cell with vacuum): from 22 s (20 atoms, 60 k-points, 4 steps) to 2.4 min (60 atoms, 24 k-points, 7 steps) on 16 vCPUs, summing to 7.7 min.", "r²SCAN single point, 11 runs: from 19 s (10 atoms, 1,020 k-points) to 2.3 min (40 atoms, 68 k-points, cell with vacuum) on 16 vCPUs, summing to 13 min.", "Together these used 7.6 vCPU-hours.", "These runs were for 6 cuts of its faces together."]}}